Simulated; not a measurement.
{"formula": "BaMn2O4", "space_group": "P2_1/m", "property": "altermagnetism and spin splitting", "method": {"name": "r²SCAN+U (U = 1.7 eV on Mn)", "program": "dft", "known_error": "Its classing of a given order agreed with a second analysis for all 137 antiferromagnets in our tests, so it is as sure as the calculated order and structure."}, "notes": ["The remaining notes are on the crystal's structure and ground state.", "In our tests on oxides, the gap in r²SCAN with a U missed measured ones by 0.5 eV on average, and was about as often too wide as too narrow.", "r²SCAN+U can choose the wrong magnetic order, or give one to a crystal that really has none."], "values": {"is_altermagnet": false, "largest_spin_moment_within_a_sphere_μB": 3.34}, "structure": {"cell": {"a": 5.696, "b": 4.641, "c": 7.52, "beta": 100.88}, "sites": [["Ba", "2e", 0.2264, 0.25, 0.4091], ["Mn", "2e", 0.3484, 0.25, 0.8843], ["Mn", "2e", 0.8456, 0.25, 0.8951], ["O", "2e", 0.0442, 0.25, 0.7098], ["O", "2e", 0.1433, 0.25, 0.0625], ["O", "2e", 0.5601, 0.25, 0.7085], ["O", "2e", 0.6379, 0.25, 0.0652]], "relaxed_in": "r²SCAN+U (U = 1.7 eV on Mn)", "starting_structure": "a calculated one from the Open Quantum Materials Database"}, "ground_state": {"method": "r²SCAN+U", "program": "dft", "energy_above_hull_meV_per_atom": 11, "magnetic_order": "antiferromagnetic"}, "notes_on_the_results": {"notes": ["In the calculated order, spins are opposed in all of the Mn1–Mn2 pairs at 2.82 Å and in all at 2.88 Å. An element's sites are numbered as they come in the structure. The real crystal's pattern can be another.", "It isn't an altermagnet, since a translation takes one spin's atoms to the other's, which makes the two spins' bands the same at every k-point. None of the orders that were searched is one.", "The remaining notes are on the crystal's structure and ground state.", "Only estimates put some other structures of this formula higher, so one may still be lower. They rest partly on a stored DFT result in the DFT code's r²SCAN+U+rVV10, shifted by a fit to the scale of the DFT code's r²SCAN+U, and partly on structures that a learned potential relaxed, and DFT didn't."]}}